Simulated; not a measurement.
{"formula": "Sc3Ni2IrSn3", "space_group": "P-62m", "property": "Mössbauer parameters", "of": {"nucleus": "193Ir"}, "method": {"name": "r²SCAN", "program": "dft", "known_error": "These runs use's own PAW data, which differ from the ground state's."}, "notes": ["Spin–orbit coupling is left out, which can move the gradients at and beside Ir and Sn. In our tests it moved some heavy elements' by next to nothing, and Bi's in Bi₂Se₃ by over half.", "The line was fitted to shifts from −2.26 to +0.26 mm/s, so one outside that range may be further off."], "structure": {"cell": {"a": 7.267, "c": 3.59}, "sites": [["Sc", "3f", 0.3925, 0, 0], ["Ni", "2d", "1/3", "2/3", 0.5], ["Ir", "1a", 0, 0, 0], ["Sn", "3g", 0.7192, 0, 0.5]], "relaxed_in": "r²SCAN", "starting_structure": "a calculated one from the Open Quantum Materials Database"}, "values": {"sites": {"Ir": {"isomer_shift_mm_per_s": 0.31, "quadrupole_splitting_mm_per_s": 4.0, "Vzz_1e21_V_per_m2": 26.0, "asymmetry": 0, "Vzz_axis": "along c"}}}, "ground_state": {"method": "r²SCAN", "program": "dft", "energy_above_hull_meV_per_atom": 41, "magnetic_order": "none"}, "notes_on_the_results": {"notes": ["The parameters are for atoms at rest. Velocities are for the γ ray of 73 keV. The splitting has the sign of eQVzz, for the ground level's tabulated quadrupole moment Q of +751 mb (Stone, IAEA, INDC(NDS)-0833, 2021).", "By Löwdin's projections in the DFT code, Ir's d orbitals hold 8.20 electrons, and dxy + dx²−y² − (dxz + dyz)/2 − dz² is +0.06, with z along the axis of Vzz. These counts move charge from anions to cations, so they compare only between sites with like neighbours, and to about 0.03 electron. A positive imbalance makes Vzz more positive, but uneven p orbitals, which aren't counted, often outweigh it.", "The isomer shift is against Ir metal, from the density at the nucleus by a straight line that is fitted to the measured shifts of 7 sites. So few sites make the known error itself unsure, and five of them are complex ions, which we calculated in salts of our own choice."]}, "run_times": {"this_property": ["r²SCAN single point with electric field gradients (9 atoms, 3,312 k-points): 85 s on 4 vCPUs (Intel Xeon).", "r²SCAN single point with electric field gradients on a coarser k-mesh as a check (9 atoms, 1,458 k-points): 49 s on 4 vCPUs (Intel Xeon).", "r²SCAN single point (9 atoms, 686 k-points): 32 s on 4 vCPUs (AMD EPYC).", "Together these used 11 vCPU-minutes."]}}